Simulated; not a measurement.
{"formula": "Na2AgAs", "space_group": "Cmcm", "property": "lattice thermal conductivity", "of": {"temperature_K": 300}, "method": {"name": "the phonons' Boltzmann equation with three-phonon, four-phonon and isotope scattering, and wave-like tunnelling between branches, on forces from r²SCAN", "program": "The DFT code, phono3py 4.13 and FourPhonon 1.3, with our own scripts for the force constants", "known_error": "In our test of r²SCAN near 300 K on 7 crystals with such strongly damped phonons, it was typically a factor of 1.4 from the measured value, and mostly too low."}, "notes": ["The conductivity is a mean over directions, for the perfect lattice as it is at 0 K, whether or not that survives to this temperature.", "The force constants were fitted to the forces in 140 randomly displaced supercells, with Born charges found by perturbation theory with r²SCAN.", "The strongest bonds set the cubic forces' share, which says little of a loosely held atom.", "The carriers' medians are weighted by the heat that each mode carries, and that of the free path needn't be the product of the other two. These medians follow whichever modes still carry the heat, so more scattering can raise them.", "Branches are counted from the lowest at each wavevector.", "The phonons' mesh has 1,386 wavevectors, and a listed mode's share of the heat is that of all its equivalent wavevectors together. The modes nearest Γ also stand for the longer waves that the mesh misses, so their shares, and those of the lowest frequencies, depend on the mesh.", "Tunnelling between branches is in the conductivity, and is left out of the shares of the heat and of the medians.", "Wavevectors q are in the reciprocal axes of the conventional cell.", "The remaining notes are on the crystal's structure and ground state.", "A measured crystal that otherwise matches it is reported with a distortion to a lower symmetry, which the calculated one lacks."], "caution": "Some of these results are doubtful; see the notes after them.", "values": {"conductivity_W_per_m_K": 1.4, "conductivity_by_axis_W_per_m_K": {"a": 1.1, "b": 1.2, "c": 1.8}, "isotopically_pure_conductivity_W_per_m_K": 1.4, "conductivity_in_100_nm_grains_W_per_m_K": 1.1, "conductivity_by_axis_within_one_100_nm_grain_W_per_m_K": {"a": 0.86, "b": 0.98, "c": 1.6}, "frequency_below_which_heat_is_carried_in_100_nm_grains_cm-1": {"50%": 49, "90%": 131}, "percent_of_heat_by_the_lowest_three_branches_in_100_nm_grains": 61, "lattice_thermal_diffusivity_mm2_per_s": 0.77, "isochoric_heat_capacity_MJ_per_m3_K": 1.76, "heat_carriers": {"median_free_path_nm": 8.8, "median_speed_km_per_s": 1.9, "median_lifetime_ps": 4.3, "percent_of_heat_capacity_that_carries_half_the_heat": 1.6}, "frequency_below_which_heat_is_carried_cm-1": {"50%": 42, "90%": 123}, "percent_of_heat_by_frequency_cm-1": {"0 to 20": 16, "20 to 40": 31, "40 to 60": 21, "60 to 80": 8, "80 to 100": 8, "100 to 120": 5, "120 to 140": 4, "140 to 160": 2, "over 160": 5}, "percent_of_heat_by_branch": {"1": 21, "2": 26, "3": 20, "4": 3, "5": 6, "6": 3, "7 to 24": 21}, "modes_that_carry_the_most_heat": [{"branch": 3, "at": "q = (0, 1/9, 0)", "equivalent_wavevectors": 2, "frequency_cm-1": 20, "speed_km_per_s": 3.8, "lifetime_ps": 34, "percent_of_heat": 2.4}, {"branch": 3, "at": "q = (1/7, 0, 0)", "equivalent_wavevectors": 2, "frequency_cm-1": 21, "speed_km_per_s": 3.7, "lifetime_ps": 32, "percent_of_heat": 2.3}, {"branch": 2, "at": "q = (1/7, 1/9, 1/11)", "equivalent_wavevectors": 8, "frequency_cm-1": 23, "speed_km_per_s": 2.9, "lifetime_ps": 17, "percent_of_heat": 2.1}, {"branch": 2, "at": "q = (1/7, 1/9, 0)", "equivalent_wavevectors": 4, "frequency_cm-1": 19, "speed_km_per_s": 2.5, "lifetime_ps": 34, "percent_of_heat": 1.8}, {"branch": 3, "at": "q = (1/7, 1/9, 0)", "equivalent_wavevectors": 4, "frequency_cm-1": 25, "speed_km_per_s": 3.2, "lifetime_ps": 20, "percent_of_heat": 1.8}, {"branch": 3, "at": "q = (1/7, 1/9, 1/11)", "equivalent_wavevectors": 8, "frequency_cm-1": 33, "speed_km_per_s": 3.6, "lifetime_ps": 8.0, "percent_of_heat": 1.6}, {"branch": 2, "at": "q = (0, 1/9, 0)", "equivalent_wavevectors": 2, "frequency_cm-1": 13, "speed_km_per_s": 2.6, "lifetime_ps": 48, "percent_of_heat": 1.5}, {"branch": 3, "at": "q = (0, 1/9, 1/11)", "equivalent_wavevectors": 4, "frequency_cm-1": 31, "speed_km_per_s": 4.0, "lifetime_ps": 11, "percent_of_heat": 1.4}], "heat_capacity_weighted_anharmonic_linewidth_percent_of_frequency": 4.2, "cubic_forces_at_classical_thermal_displacements_percent_of_harmonic": 25, "four_phonon_percent_of_heat_carrying_phonons_scattering": 13, "tunnelling_percent_of_conductivity": 12}, "structure": {"cell": {"a": 8.776, "b": 7.395, "c": 5.595}, "sites": [["Na", "8g", 0.1765, 0.355, 0.25], ["Ag", "4a", 0, 0, 0], ["As", "4c", 0, 0.7135, 0.25]], "relaxed_in": "r²SCAN", "starting_structure": "a measured one from the Crystallography Open Database"}, "ground_state": {"method": "r²SCAN", "program": "dft", "energy_above_hull_meV_per_atom": 0, "magnetic_order": "none"}, "notes_on_the_results": {"notes": ["The conductivity would be 14% higher without four-phonon scattering, and unchanged in the relaxation-time approximation.", "Our own correction for the longest sound waves, which phono3py's mesh samples poorly, gives 9% of the conductivity.", "The grains' walls are taken to scatter every phonon. The conductivity in grains includes 0.16 W/(m K) of tunnelling, which was calculated again with the walls' scattering added to the modes' widths. The values by axis within one grain include tunnelling.", "Tunnelling isn't calculated again for the mean values without four-phonon scattering and with one isotope of each element, but is held at 0.16 W/(m K).", "By the fitted force constants, the lowest optical mode at Γ is 61 cm⁻¹, moving the atoms mostly along a, with 100% of its kinetic energy on Ag; and the lowest mode of the waves that double the cell, at q = (0, 0, 1/2), is 42 cm⁻¹, moving the atoms mostly along a, with 66% of its kinetic energy on Ag, 21% on As and 13% on Na. A mode can be low because its atoms are heavy, so these shares needn't show which atom is held most loosely.", "At 300 K its phonons are strongly damped. Heat then also shifts their frequencies, which is left out, and can change the value by a third or more.", "A separate calculation of its harmonic spectrum, by frozen waves, found no imaginary mode at its own wavevectors.", "The remaining notes are on the crystal's structure and ground state.", "The crystal's relaxation began in space group C222_1 with 8 atoms in the primitive cell, and ended within 0.03 Å of the higher symmetry of space group Cmcm.", "At its size, the gap in r²SCAN is typically 20 to 40% too narrow, by our tests, and can be under half the real one."]}, "run_times": {"this_property": ["Drawing of randomly displaced supercells: 1 s on 4 vCPUs (AMD EPYC).", "r²SCAN single point, 50 runs: from 8 s (40 atoms, 2×2×2 k-mesh) to 18 s (40 atoms, 12 k-points) on 16 vCPUs (AMD EPYC), summing to 9.2 min.", "r²SCAN single point, 94 runs: from 10 s (24 atoms, 2×2×2 k-mesh) to 33 s (32 atoms, 12 k-points) on 4 vCPUs (AMD EPYC), summing to 32 min.", "r²SCAN DFPT permittivity and Born charges with their ground state (8 atoms, 144 k-points, 480-point k-mesh for the density and further k-points of its own for the field's response): 37 s on 16 vCPUs (AMD EPYC).", "phono3py and FourPhonon, phonon Boltzmann transport with three-phonon scattering and randomly sampled four-phonon processes, after a fit of force constants to given forces (8 atoms, 1,386 three-phonon q-points): 5.1 min on 16 vCPUs (AMD EPYC).", "Together these used 6.1 vCPU-hours."]}}